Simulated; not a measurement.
{"material": "amorphous P₅Se₆₈S₂₇", "nominal_atomic_percent": {"P": 5.0, "S": 27.0, "Se": 68.0}, "how_its_cells_were_made": "A learned potential (a NEP) cooled 6 melts of about 100 atoms (starting temperature 1200 K) at 0.7 K/ps, under 0.3 GPa, and another, PET-MAD, annealed them. VASP, in r²SCAN+rVV10 without spin, then relaxed each glass's atoms and volume at 0 K. The melts were cooled under a load, which was chosen to bring six trial glasses near their measured densities. So fast a quench leaves more disorder than a real glass has, and the composition may really crystallise or unmix.", "cells": 6, "density": {"method": "The volume that VASP's r²SCAN+rVV10 gave after the learned potential's quench.", "known_error": "It was about 4% under the measured density in 32 chalcogenide glasses and films.", "g_per_cm3": 3.5}, "thermal_conductivity": {"method": "Calculated by the harmonic theory of Allen and Feldman, in r²SCAN+rVV10 without spin, by our plane-wave PAW DFT code. That relaxed each cell's atoms again at its volume, to 0.003 eV/Å, and found its force constants by perturbation theory, at 300 eV and Γ. They were interpolated to 4×4×4 wavevectors, with the long-ranged forces of the Born charges. Those forces are left out in cell 4, where the filled and empty levels at that k-point, which may be a defect's, lie within 0.5 eV, and the levels there are smeared by 0.05 eV. A mode's diffusivity sums its couplings to the others by the heat flux, and we gave that sum's delta function a Gaussian's standard deviation of 0.4 to 0.43 meV, which is four spacings of the lower half of the modes. The modes have Bose–Einstein statistics, and the structure is frozen at every temperature. Anharmonicity, the long free paths of sound waves, any electrons' heat and a film's interfaces are left out.", "known_error": "It usually reads low, and it failed its check on changes. For about 35 chalcogenide glasses and films at room temperature, it gave a median of about 0.75 of the measured value, and 0.6 to 1.15 for eight in ten. Most bulk selenides read about 0.7, as did Ge₂Sb₂Te₅, the best-measured film, while one laboratory's films and two Te-rich glasses mostly read high. It followed the changes among bulk Ge–Ga–Se glasses, but among like tellurides it did worse than assuming none. Other temperatures are unchecked, and many such glasses soften or crystallise below 600 K.", "numerical_tests": "In tests on about ten chalcogenide cells, another k-point moved the value at 300 K by up to 4%, and the recommended 500 eV by about 1% at most. Leaving out the Born charges' forces lowered it by 2 to 6%. VASP's force constants, with our own sum, gave 7% more in one cell. Twice the atoms moved GeSe₂'s by −1 ± 3%.", "at_300_k_w_per_m_k": 0.12, "its_standard_error_over_the_cells": 0.001, "by_cell_at_300_k_w_per_m_k": {"1": 0.116, "2": 0.123, "3": 0.125, "4": 0.118, "5": 0.121, "6": 0.119}, "thermal_diffusivity_at_300_k_mm2_per_s": 0.095, "by_temperature_w_per_m_k": {"100 K": 0.113, "150 K": 0.117, "200 K": 0.119, "250 K": 0.12, "300 K": 0.12, "400 K": 0.121, "500 K": 0.121, "600 K": 0.121}}, "minimum_thermal_conductivity": {"method": "Cahill and Pohl's formula, for comparison, with the speeds of sound from Voigt's averages of VASP's r²SCAN+rVV10 elastic constants. For those a learned potential proposed how the ions follow a strain.", "known_error": "It reads high. For about 35 chalcogenides, the value at 300 K was a median 1.3 times the measured one, and 1.1 to 2.1 for eight in ten. Such cells' Young's moduli average about 14% under the measured ones, so the speeds are probably a little low.", "longitudinal_and_transverse_speeds_km_per_s": [2.05, 1.1], "at_300_k_w_per_m_k": 0.24, "at_high_temperature_w_per_m_k": 0.24}, "thermodynamics": {"method": "Our harmonic sums over the same r²SCAN+rVV10 modes of our DFT code, at constant volume.", "known_error": "They weren't checked against measurements. They leave out anharmonicity, expansion, the glass transition and the configurational entropy.", "heat_capacity_j_per_g_k": {"100 K": 0.255, "150 K": 0.305, "200 K": 0.334, "250 K": 0.351, "300 K": 0.361, "400 K": 0.373, "500 K": 0.379, "600 K": 0.382}, "vibrational_entropy_at_300_k_j_per_k_and_mole_of_atoms": 40.6, "zero_point_energy_mev_per_atom": 30.9}, "vibrations": {"method": "Our sums over the same harmonic r²SCAN+rVV10 modes and Allen–Feldman diffusivities of our DFT code, with the cells pooled. A participation ratio is 1 where all atoms share a mode's energy equally.", "known_error": "They weren't checked against measurements. In four cells of various glasses, VASP's wavenumbers agreed within about 5 cm⁻¹ (root mean square). So small a cell describes the lowest band poorly, and overstates a localised mode's participation ratio.", "columns": ["per cent of the modes", "their mean diffusivity in mm²/s", "per cent of the conductivity at 300 K", "their mean participation ratio at Γ", "per cent of the infrared intensity at Γ, by the Born charges of cells 1, 2, 3, 5 and 6"], "by_wavenumber_per_cm": {"0 to 50": [20.0, 0.256, 58.0, 0.45, 1.5], "50 to 100": [21.8, 0.123, 30.3, 0.39, 5.4], "100 to 150": [14.6, 0.055, 8.9, 0.24, 6.6], "150 to 200": [7.8, 0.012, 1.0, 0.08, 5.5], "200 to 250": [10.3, 0.008, 0.9, 0.07, 9.2], "250 to 300": [8.5, 0.006, 0.5, 0.05, 5.4], "300 to 350": [6.1, 0.005, 0.3, 0.04, 12.0], "350 to 400": [6.1, 0.003, 0.2, 0.03, 16.4], "400 to 450": [1.7, 0.002, 0.0, 0.03, 11.3], "450 to 500": [2.1, 0.002, 0.0, 0.03, 7.7], "500 to 550": [0.4, 0.002, 0.0, 0.03, 3.5], "650 to 700": [0.6, 0.005, 0.0, 0.02, 14.8], "700 to 750": [0.2, 0.001, 0.0, 0.03, 0.6]}}, "dielectric_response": {"method": "Perturbation theory in r²SCAN+rVV10 by our DFT code, on one shifted k-point, with the ions' part from the harmonic modes at Γ. One soft mode can dominate that part in a cell, so these are medians over cells 1, 2, 3, 5 and 6.", "known_error": "These weren't checked against measurements, and defect levels in a quenched cell's gap can inflate them. In 99 chalcogenide cells the electronic constant was a median 6% above that of a method in VASP, and the static one 9%.", "electronic_dielectric_constant": 6.28, "static_dielectric_constant": 7.71, "mean_born_charges_e": {"P": 1.78, "S": -0.41, "Se": 0.06}}, "run_times": ["r²SCAN+rVV10 relaxation, perturbation theory with a field and Allen–Feldman sums in our DFT code, 5 runs (98 to 102 atoms): 828 to 1,266 s each on 16 vCPUs (AMD EPYC).", "r²SCAN+rVV10 relaxation, perturbation theory and Allen–Feldman sums in our DFT code (102 atoms): 889 s on 16 vCPUs (AMD EPYC)."]}